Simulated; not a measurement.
{"formula": "Mn5Pd6Zn", "space_group": "Immm", "property": "plasma frequency and Fermi velocity", "method": {"name": "r²SCAN", "program": "The DFT code and BoltzTraP2 26.3.1", "known_error": "In our tests on 28 metals, its plasma frequencies missed the measured ones by 13% in the median and were mostly too high, most of all in the magnets Fe and FeSn, at 1.7 and 2.6 times the measured."}, "notes": ["BoltzTraP2 interpolated the bands from 297 irreducible k-points. The sums over the Fermi surface are at 300 K, without spin–orbit coupling. The plasma frequency is Drude's, unscreened. All electrons are taken to have one mean free path λ, which isn't calculated. Correlations that make electrons heavier are left out.", "These are the figures of the magnetic order that is given, and can change much with that order.", "The remaining notes are on the crystal's structure and ground state.", "r²SCAN can give a metal moments that are too large, or that the real one lacks, and can choose the wrong order.", "r²SCAN's large moments on Mn made several metals' volumes over 5% too large in our tests."], "structure": {"cell": {"a": 4.046, "b": 7.132, "c": 12.141}, "sites": [["Mn", "2a", 0, 0, 0], ["Mn", "4i", 0, 0, 0.3291], ["Mn", "4j", 0.5, 0, 0.164], ["Pd", "4h", 0, 0.2433, 0.5], ["Pd", "8l", 0, 0.2535, 0.1661], ["Zn", "2d", 0.5, 0, 0.5]], "relaxed_in": "r²SCAN", "starting_structure": "a calculated one from the Alexandria database"}, "values": {"plasma_frequency_eV": 2.58, "rms_fermi_velocity_1e5_m_per_s": 5.39, "resistivity_times_mean_free_path_1e-16_ohm_m2": 42.5, "lowest_plasma_frequency_eV": 2.36, "highest_plasma_frequency_eV": 2.95, "resistivity_times_mean_free_path_along_best_axis_1e-16_ohm_m2": 32.4, "resistivity_times_mean_free_path_along_worst_axis_1e-16_ohm_m2": 53.7}, "ground_state": {"method": "r²SCAN", "program": "dft", "energy_above_hull_meV_per_atom": 5, "magnetic_order": "antiferromagnetic"}, "notes_on_the_results": {"notes": ["The plasma frequency is 2.95 eV along a, 2.40 along c and 2.36 along b, with a root mean square of 2.58. On their own k-mesh, these sums have 0.13 states per eV and atom at the Fermi level.", "The resistivity times λ is 32.4 × 10⁻¹⁶ Ω m² along a, 47.4 along b and 53.7 along c, with a harmonic mean of 42.5."]}, "run_times": {"this_property": ["r²SCAN single point with band energies, 8 runs (24 atoms, 240 k-points, spin-polarised): from 39 s (bands at 48 k-points) to 2.4 min (bands at 149 k-points) on 16 vCPUs, summing to 14 min.", "BoltzTraP2, band interpolation and Boltzmann transport, 3 runs (24 atoms, 20 bands): from 7 s (48 irreducible k-points) to 8 s (297 irreducible k-points) on 4 vCPUs (AMD EPYC), summing to 23 s.", "Together these used 3.7 vCPU-hours."]}}